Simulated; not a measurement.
{"formula": "KTlAl2Br8", "space_group": "R-3", "property": "refractive index and optical absorption", "method": {"name": "r²SCAN+rVV10 by independent particles, moved to HSE06's gap, without excitons, local fields, phonons or spin–orbit coupling", "program": "dft", "known_error": "In our tests on 54 crystals with direct gaps over 1.2 eV, it missed the refractive index measured below the gap by 3% on average, while Abbe numbers were about a quarter too high, and absorption near the edge was often only half the measured."}, "notes": ["If p, d or f levels of Tl form a band edge, spin–orbit coupling mixes them, which can brighten a weak or forbidden transition, though not one that parity forbids.", "The onsets share the error of HSE06's gap. In our tests on ten halides of Tl or Pb, HSE06 without spin–orbit coupling missed the measured gap by 0.3 eV on average, either way.", "In our tests on five halides of Tl or Pb, HSE06's gap with the coupling was 0.4 to 1.0 eV narrower than the measured one.", "Coordinates of k are in the reciprocal axes of the conventional cell.", "The remaining notes are on the crystal's structure and ground state.", "Without spin–orbit coupling, the gap in r²SCAN+rVV10 of a halide of Tl or Pb is typically about 10% too narrow.", "With spin–orbit coupling a gap in r²SCAN+rVV10 is usually too narrow, so it needn't be nearer the real one than the gap without."], "caution": "Some of these results are doubtful; see the notes after them.", "structure": {"cell": {"a": 6.962, "c": 28.433}, "sites": [["K", "3a", 0, 0, 0], ["Tl", "3b", 0, 0, 0.5], ["Al", "6c", 0, 0, 0.241], ["Br", "6c", 0, 0, 0.1604], ["Br", "18f", -0.0061, 0.3898, 0.9349]], "relaxed_in": "r²SCAN+rVV10", "starting_structure": "a calculated one from the Alexandria database"}, "values": {"refractive_index_at_long_wavelengths": 1.79, "electronic_permittivity": 3.21, "refractive_index_at_589_nm": 1.83, "refractive_index_at_589_nm_by_polarisation": {"across c": 1.82, "along c": 1.83}, "birefringence_at_long_wavelengths": 0.01, "birefringence_at_589_nm": 0.01, "abbe_number": 32, "onset_of_direct_absorption_at_1_per_μm_eV": 5.66, "onset_above_band_gap_eV": 0.02, "onset_of_direct_absorption_at_10_per_μm_eV": 5.71, "direct_absorption_at_589_nm_per_μm": 0, "efficiency_of_an_ideal_solar_cell_0.5_μm_thick_by_direct_absorption_percent": 0.0}, "ground_state": {"method": "r²SCAN+rVV10", "program": "dft", "energy_above_hull_meV_per_atom": 16, "magnetic_order": "none"}, "notes_on_the_results": {"notes": ["Every transition is moved up by 0.71 eV, which makes the least direct gap 5.66 eV, as in HSE06. The band gap in HSE06 is 5.63 eV, and without phonons nothing is absorbed between the two.", "The transition across r²SCAN+rVV10's least direct gap, at a point near k = (0.28, 0.03, 0.01), is weak: its Kane energy 2|p|²/m is 0.42 eV, as a mean over polarisations (0.60 across c and 0.07 along c). The first transition at that point whose mean Kane energy is 1 eV or more lies 0.75 eV higher. But absorption is strong just above that gap, so the transition across the least direct gap doesn't describe the edge.", "Up to 13 eV, the mean ε₂, smoothed by 0.1 eV, has peaks of 4.0 at 6.4 eV, 4.8 at 8.6 eV, 5.5 at 9.3 eV and 4.1 at 10.6 eV.", "Spin–orbit coupling, which is left out, narrows the least direct gap by 0.67 eV, and may move the onsets by as much."]}, "run_times": {"this_property": ["HSE06 single point with band energies (12 atoms, 16 k-points, bands at 4 k-points): 22 s on 16 vCPUs (Intel Xeon).", "r²SCAN+rVV10 single point with independent-particle optics (12 atoms, 49 k-points, 111 bands, k·p interpolation between the k-points): 1.9 min on 4 vCPUs (Intel Xeon).", "r²SCAN+rVV10 single point with independent-particle optics (12 atoms, 49 k-points, 1 k-point for the optics, 38 empty bands): 51 s on 4 vCPUs (Intel Xeon).", "Together these used 17 vCPU-minutes."]}}